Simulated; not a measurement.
{"material": "FeCo₂Si on 3C-SiC(001)", "family": "contacts to silicon carbide", "design": {"semiconductor": "3C-SiC", "face": "(001)", "contact": "FeCo2Si"}, "method": "Our DFT code. The contact is strained by up to 7% to fit the semiconductor's face, in up to eight orientations. For each, the learned potential PET-MAD searches where the two crystals end and how their outer atoms lie. Cells are ranked by its interface energy plus its energy for straining 1 nm of the contact. The lowest four, of those within 0.4 J/m² of the lowest, are relaxed in r²SCAN with PAW at 480 eV. Each alternates semiconductor and contact, with no vacuum and two interfaces, which are searched separately. Unless the face is polar, its barrier is the mean of the two. The electrostatic potential in the semiconductor's middle places the bulk's HSE06 band edges against r²SCAN's Fermi level, and the result is the mean over the cells. A cell's k-mesh is shifted to leave out the zone's centre and its other high-symmetry points, so that r²SCAN's narrow gap holds the Fermi level back less. VASP supplied the edges' small steps from the k-mesh to the true extrema, and the valence edge's rise by spin–orbit coupling.", "check_against_measurements": {"summary": "This method failed its comparison with measurements on such contacts. Against 8 published barriers of cleanly laid or reacted contacts on bare 6H-SiC, it was 0.39 eV off (root mean square), and 0.18 eV too high on average. Seven more, on oxygen-covered 3C-SiC, were 0.71 eV too low. Over all 15, the difference between two contacts was 0.51 eV off, which is worse than the 0.41 eV of predicting none, and had the right sign in only 12 of 23 pairs that differ by 0.2 eV or more. Most compounds, and interface energies, are unchecked. The calculated gaps are 0.11 to 0.14 eV under the measured ones in Hara's thesis (Kyoto University). So these values are this method's, and aren't known to be a real contact's.", "properties": {}}, "no_result": "1 of its 1 cells gave no result, as their electrons didn't reach self-consistency, their distances or energies were impossible, or their runs were lost.", "run_times": ["structure search with the learned potential PET-MAD (268 atoms): 1,737 s on 16 vCPUs (AMD EPYC).", "r²SCAN relaxation in our DFT code (268 atoms): 15,132 s on 16 vCPUs (Intel Xeon).", "a step, with no result: 20,293 s on 60 vCPUs (Intel Xeon)."]}